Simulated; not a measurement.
{"formula": "Mg2SnO4", "space_group": "Imma", "property": "spin–orbit splittings at the band edges", "method": {"name": "r²SCAN with spin–orbit coupling", "program": "dft", "known_error": "In our tests on 11 semiconductors with no atom heavier than tellurium, r²SCAN's split-off energies were typically 5% under the measured ones (in Carrier and Wei, arXiv:cond-mat/0403409), while its gaps are usually too narrow, and its spin splittings have had only one test against measurement (Sakano et al., arXiv:1205.3005)."}, "notes": ["The bands, and so the gap, were made self-consistent with spin–orbit coupling, with no atom moved.", "The crystal has an inversion, which with time reversal keeps every level twofold, so no band's spins are split.", "Coordinates of k are in the reciprocal axes of the conventional cell.", "The remaining notes are on the crystal's structure and ground state.", "The gap in r²SCAN is typically 20 to 30% too narrow, by our tests."], "caution": "The crystal's structure or ground state is in some doubt; see the notes after the results.", "values": {"r²SCAN_gap_without_the_coupling_eV": 3.46, "r²SCAN_gap_with_the_coupling_eV": 3.47, "valence_top_at": "near k = (0, 0.5, 0.42)", "conduction_bottom_at": "Γ", "valence_spin_splitting_meV": 0, "valence_spin_splitting_coefficient_α_eV_Å": 0, "conduction_spin_splitting_meV": 0, "conduction_spin_splitting_coefficient_α_eV_Å": 0}, "structure": {"cell": {"a": 6.046, "b": 6.216, "c": 8.596}, "sites": [["Mg", "4c", 0.25, 0.25, 0.25], ["Mg", "4e", 0, 0.25, 0.6371], ["Sn", "4a", 0, 0, 0], ["O", "8h", 0, 0.0181, 0.2357], ["O", "8i", 0.2334, 0.25, 0.0037]], "relaxed_in": "r²SCAN", "starting_structure": "a calculated one from the Materials Project"}, "ground_state": {"method": "r²SCAN", "program": "dft", "energy_above_hull_meV_per_atom": 10, "magnetic_order": "none"}, "notes_on_the_results": {"notes": ["Without the coupling, neither edge is a threefold level that lies clear of the other bands, so no split-off energy is given.", "The remaining notes are on the crystal's structure and ground state.", "The crystal lies 10 meV per atom above another structure of this formula, one from Alexandria in space group P4_122."]}, "run_times": {"this_property": ["r²SCAN+SOC single point with band energies (14 atoms, 4×4×4 k-mesh, with a search for the band edges over many further k-points): 6 s on 16 vCPUs (AMD EPYC)."]}}